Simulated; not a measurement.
{"formula": "TaV2MoO6", "space_group": "R3", "property": "electric field gradients and quadrupole couplings", "method": {"name": "r²SCAN+U (U = 1 eV on V and 2.7 eV on Mo)", "program": "dft", "known_error": "In our tests on 74 crystals, none a known magnet or with a U, 83 quadrupole couplings lay typically 10% from the measured ones, but small ones can be far off, and in four salts with nearly degenerate d orbitals Fe's Mössbauer splittings were mostly 1.6 to 3 times too large."}, "notes": ["The gradients are for atoms at rest. Vzz is the tensor's principal value of largest size. A coupling is the size of eQVzz/h, for the isotope's tabulated quadrupole moment Q (Stone, IAEA, INDC(NDS)-0833, 2021). A site's number counts its element's sites in the structure's order.", "Spin–orbit coupling is left out, which can move the gradients at and beside Ta. In our tests it moved some heavy elements' by next to nothing, and Bi's in Bi₂Se₃ by over half.", "The gradients are those of the magnetic state, whose order, uneven filling of the orbitals or slight distortion can give a site a gradient or an asymmetry that the structure's symmetry forbids. Where it makes a site's atoms differ, the largest is given. An NQR line leaves out the hyperfine field of that order, which would split it.", "The remaining notes are on the crystal's structure and ground state.", "The gap in r²SCAN+U may be too narrow, but a U on Mo or W can also open a gap in a crystal that is really a metal.", "r²SCAN+U can choose the wrong magnetic order, or give one to a crystal that really has none."], "caution": "The crystal's structure or ground state is in some doubt; see the notes after the results.", "values": {"sites": {"Ta": {"Vzz_1e21_V_per_m2": -3.86, "asymmetry": 0.0, "isotope": "181Ta", "quadrupole_coupling_size_MHz": 296, "highest_NQR_line_MHz": 63.5}, "V1": {"Vzz_1e21_V_per_m2": 0.33, "asymmetry": 0.0, "Vzz_axis": "along c", "isotope": "51V", "quadrupole_coupling_size_MHz": 0.417, "highest_NQR_line_MHz": 0.089}, "V2": {"Vzz_1e21_V_per_m2": 0.54, "asymmetry": 0.0, "Vzz_axis": "along c", "isotope": "51V", "quadrupole_coupling_size_MHz": 0.682, "highest_NQR_line_MHz": 0.146}, "Mo": {"Vzz_1e21_V_per_m2": -1.61, "asymmetry": 0.0, "isotope": "95Mo", "quadrupole_coupling_size_MHz": 0.858, "highest_NQR_line_MHz": 0.257}, "O1": {"Vzz_1e21_V_per_m2": -3.69, "asymmetry": 0.62, "isotope": "17O", "quadrupole_coupling_size_MHz": 2.28, "highest_NQR_line_MHz": 0.643}, "O2": {"Vzz_1e21_V_per_m2": -3.12, "asymmetry": 0.12, "isotope": "17O", "quadrupole_coupling_size_MHz": 1.93, "highest_NQR_line_MHz": 0.577}}}, "structure": {"cell": {"a": 5.182, "c": 14.574}, "sites": [["Ta", "3a", 0, 0, 0], ["V", "3a", 0, 0, 0.1906], ["V", "3a", 0, 0, 0.6913], ["Mo", "3a", 0, 0, 0.5022], ["O", "9b", 0.0084, 0.7016, 0.0916], ["O", "9b", 0.0193, 0.3326, 0.5979]], "relaxed_in": "r²SCAN+U (U = 1 eV on V and 2.7 eV on Mo)", "starting_structure": "a calculated one from the Alexandria database"}, "ground_state": {"method": "r²SCAN+U", "program": "dft", "energy_above_hull_meV_per_atom": 69, "magnetic_order": "antiferromagnetic", "kind_of_order_is_decided_in_this_method": false}, "notes_on_the_results": {"notes": ["By Löwdin's projections, V1's d orbitals hold 3.56 electrons, and dxy + dx²−y² − (dxz + dyz)/2 − dz² is +0.06, with z along the axis of Vzz; V2's d orbitals hold 3.56 electrons, and dxy + dx²−y² − (dxz + dyz)/2 − dz² is −0.04, with z along the axis of Vzz. These counts move charge from anions to cations, so they compare only between sites with like neighbours, and to about 0.03 electron. A positive imbalance makes Vzz more positive, but uneven p orbitals, which aren't counted, often outweigh it.", "The remaining notes are on the crystal's structure and ground state.", "The lowest calculated mixture of competing phases rests on the fitted energy of Mo, with which that metal's compounds are usually off by 0.1 eV for each of its atoms, and seldom by over 0.3. Alloys and other metal-rich compounds of Mo are left out in r²SCAN+U, and one of them might lower the mixture.", "The magnetic order is undecided, since the runs disagree on how the lowest states rank."]}, "run_times": {"this_property": ["r²SCAN+U single point with electric field gradients (20 atoms, 196 k-points, spin-polarised): 36 s on 16 vCPUs (AMD EPYC).", "r²SCAN+U single point (20 atoms, 196 k-points, spin-polarised): 39 s on 16 vCPUs (AMD EPYC).", "Together these used 20 vCPU-minutes."]}}